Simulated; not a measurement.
{"formula": "Bi2Sn2O7", "space_group": "Cc", "property": "band gap", "method": {"name": "HSE06, without phonons or spin–orbit coupling, but for the values that name the coupling", "program": "dft", "known_error": "In our tests on 56 compounds of Tl, Pb or Bi, HSE06 without spin–orbit coupling missed the measured gap by 0.5 eV on average, and was usually too wide."}, "notes": ["The change that spin–orbit coupling makes to the gap is from HSE06 made self-consistent with it.", "HSE06's band edges weren't searched for again with the coupling, so its gap with that may really be narrower.", "In our tests on 16 gaps under 4 eV, HSE06 with the coupling was 0.2 eV narrower than measured on average, and it can be 1 eV narrower in an ionic crystal.", "Coordinates of k are in the reciprocal axes of the conventional cell."], "caution": "The crystal's structure or ground state is in some doubt; see the notes after the results.", "values": {"band_gap_eV": 3.75, "gap_type": "indirect, but nearly direct", "valence_top_at": "zone-boundary point k = (0.5, 0.5, 0)", "conduction_bottom_at": "Γ", "least_direct_gap_eV": 3.78, "least_direct_gap_at": "Γ", "band_gap_with_spin_orbit_eV": 3.35, "least_direct_gap_with_spin_orbit_eV": 3.37}, "measured": ["Measured on Bi2Sn2O7 (phase not stated): optical gap 2.75 eV (Tauc plot, hydrothermal powder, UV-vis diffuse reflectance).", "Measured on Bi2Sn2O7 (phase not stated): optical gap 2.79 eV (powder, direct-transition Tauc plot, UV-vis diffuse reflectance)."], "structure": {"cell": {"a": 13.201, "b": 7.563, "c": 13.179, "beta": 110.02}, "sites": [["Bi", "4a", 0, 0.0159, 0], ["Bi", "4a", 0.0426, 0.4739, 0.5024], ["Bi", "4a", 0.0578, 0.2458, 0.7663], ["Bi", "4a", 0.2814, 0.2075, 0.0367], ["Sn", "4a", 0.0277, 0.2474, 0.2673], ["Sn", "4a", 0.2762, 0.4955, 0.264], ["Sn", "4a", 0.2803, 0.251, 0.5205], ["Sn", "4a", 0.2811, -0.0007, 0.774], ["O", "4a", 0.1068, 0.2453, 0.9463], ["O", "4a", 0.1136, 0.4563, 0.2354], ["O", "4a", 0.1172, 0.2617, 0.432], ["O", "4a", 0.1174, 0.0389, 0.2416], ["O", "4a", 0.234, 0.2527, 0.7969], ["O", "4a", 0.2337, 0.4495, 0.6019], ["O", "4a", 0.2518, 0.045, 0.61], ["O", "4a", 0.3063, 0.2464, 0.223], ["O", "4a", 0.313, 0.0405, 0.4368], ["O", "4a", 0.323, 0.4377, 0.4277], ["O", "4a", 0.4397, 0.4476, 0.8131], ["O", "4a", 0.4408, 0.2738, 0.6073], ["O", "4a", 0.4425, 0.0571, 0.8162], ["O", "4a", 0.4777, 0.2552, 0.0673]], "relaxed_in": "r²SCAN", "starting_structure": "a calculated one from the Open Quantum Materials Database"}, "ground_state": {"method": "r²SCAN", "program": "dft", "energy_above_hull_meV_per_atom": 0, "band_gap_eV": 3.1, "band_gap_with_spin_orbit_eV": 2.7, "magnetic_order": "none"}, "notes_on_the_results": {"notes": ["The remaining notes are on the crystal's structure and ground state.", "Learned potentials relaxed some other structures of this formula and put them higher, and DFT didn't calculate them, so one may still be lower.", "The ground state's band edges weren't searched for again with spin–orbit coupling, so its gap with that may be too wide."]}, "run_times": {"this_property": ["HSE06 single point with band energies (44 atoms, 15 k-points, bands at 5 k-points): 80 s on 32 vCPUs (AMD EPYC).", "HSE06 single point with band energies (44 atoms, 9 k-points, bands at 2 k-points): 1.7 min on 16 vCPUs (AMD EPYC).", "HSE06+SOC single point with band energies (44 atoms, 9 k-points, bands at 2 k-points): 37 min on 8 vCPUs (AMD EPYC).", "Together these used 6.1 vCPU-hours."]}}